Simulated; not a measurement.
{"formula": "Ba3PbO4", "space_group": "C2/m", "property": "effective masses", "method": {"name": "r²SCAN without spin–orbit coupling or phonons, as the bare bands' conductivity masses, averaged over each edge's carriers at 300 K", "program": "The DFT code and BoltzTraP2 26.3.1", "known_error": "In our tests against HSE06 with spin–orbit coupling, r²SCAN's mean masses were 8% off for the electrons of 12 semiconductors and 13% off for the holes of nine, which were mostly too light."}, "notes": ["A carrier's mass is the harmonic mean over directions.", "The distance to the next band is the least at one k-point, among the states within 0.1 eV of the edge.", "Spin–orbit coupling on its heavy atoms can change the masses markedly.", "Coordinates of k are in the reciprocal axes of the conventional cell.", "The remaining notes are on the crystal's structure and ground state.", "The gap in r²SCAN is typically 20 to 30% too narrow, by our tests."], "structure": {"cell": {"a": 7.734, "b": 7.871, "c": 10.942, "beta": 90.01}, "sites": [["Ba", "4g", 0, 0.248, 0], ["Ba", "4h", 0, 0.2489, 0.5], ["Ba", "4i", 0.2481, 0, 0.7475], ["Pb", "4i", 0.242, 0, 0.2626], ["O", "4i", 0.2476, 0, 0.4878], ["O", "4i", 0.2469, 0, 0.9755], ["O", "8j", 0.047, 0.2042, 0.2565]], "relaxed_in": "r²SCAN", "starting_structure": "a calculated one from the Alexandria database"}, "values": {"electron_mass_mₑ": 0.84, "electron_masses_by_direction_mₑ": {"along a": 0.53, "along b": 0.6, "along c": 48}, "electron_density_of_states_mass_mₑ": 1.5, "effective_density_of_conduction_states_at_300_K_per_cm3": 4.7e+19, "conduction_bottom_at": "Γ", "distance_to_the_next_conduction_band_eV": 0.17, "hole_mass_mₑ": 0.67, "hole_masses_by_direction_mₑ": {"along b": 0.61, "at 6° from a": 0.62, "at 6° from the normal to the ab plane": 0.84}, "hole_density_of_states_mass_mₑ": 0.85, "effective_density_of_valence_states_at_300_K_per_cm3": 2e+19, "valence_top_at": "zone-boundary point k = (0, 1, 0.5)", "distance_to_the_next_valence_band_eV": 0.01}, "ground_state": {"method": "r²SCAN", "program": "dft", "energy_above_hull_meV_per_atom": 16, "magnetic_order": "none"}, "notes_on_the_results": {"notes": ["The remaining notes are on the crystal's structure and ground state.", "Another structure of this formula, one from our own calculations in space group R3m, lies 14 meV per atom below the crystal."]}, "run_times": {"this_property": ["r²SCAN single point with band energies, 5 runs (16 atoms, 30 k-points): from 12 s (bands at 53 k-points) to 63 s (bands at 264 k-points) on 16 vCPUs (Intel Xeon), summing to 3.1 min.", "BoltzTraP2, band interpolation and Boltzmann transport (16 atoms, 6 bands, 534 irreducible k-points): 6 s on 4 vCPUs (AMD EPYC).", "Together these used 51 vCPU-minutes."]}}